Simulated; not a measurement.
{"formula": "NiPdGa", "space_group": "Pnma", "property": "optical response and colour of a metal", "method": {"name": "r²SCAN", "program": "dft", "known_error": "In our tests on 21 metals, its reflectance near 633 nm missed the measured one by 4 percentage points in the median, but by 19 to 28 in copper, TiN and AuAl₂, and in an earlier test by 38 in VN."}, "notes": ["The spectrum is that of independent particles, without local fields or spin–orbit coupling. The free electrons' damping isn't calculated, but taken as 0.1 eV. The transitions between bands are smeared by 0.1 eV, and their lifetimes, which would smooth peaks and dips, are left out.", "A reflectance is a flat surface's at normal incidence, and the colour is that of its mirror reflection in daylight. They and ε are means over polarisations. The film is free-standing and has that mean ε, and the sunlight is AM1.5G. The sphere is far smaller than the wavelength, and a value for a range is a mean over photon energy.", "The lowest plasmon is taken as the first energy at which ε₁ rises through zero with an ε₂ under 2, or under 5 if that zero is sharp. The strongest peak of energy loss can lie far higher. Over 8 eV ε₁ often grazes zero, so the plasmon can be many eV wide, and another zero could have counted. Its energy hasn't been tested against measurement."], "structure": {"cell": {"a": 5.482, "b": 3.866, "c": 7.427}, "sites": [["Ni", "4c", 0.1558, 0.25, 0.0635], ["Pd", "4c", 0.0482, 0.25, 0.7078], ["Ga", "4c", 0.2241, 0.25, 0.3891]], "relaxed_in": "r²SCAN", "starting_structure": "a calculated one from the Open Quantum Materials Database"}, "values": {"unscreened_plasma_energy_of_free_electrons_eV": 4.06, "least_unscreened_plasma_energy_over_polarisations_eV": 2.9, "polarisation_of_plasmon_and_onset": "along c", "lowest_plasmon_eV": 14.16, "interband_onset_eV": null, "reflectance_percent": {"450 nm": 48, "550 nm": 54, "633 nm": 59, "650 nm": 60}, "permittivity_at_633_nm": {"ε1": -5.5, "ε2": 18}, "interband_ε2": {"0.5 eV": 63, "0.75 eV": 42, "1 eV": 39, "1.25 eV": 38, "1.5 eV": 26, "2 eV": 17, "3 eV": 11, "5 eV": 7.1}, "plasmonic_quality_−ε1/ε2_at_633_nm": 0.31, "colour_CIELAB": {"L*": 79, "a*": 1, "b*": 6, "C*": 6}, "sunlight_absorbed_by_an_opaque_piece_percent": 39, "daylight_through_a_10_nm_film_percent": 28, "width_of_hyperbolic_range_eV": 0.0, "absorption_of_a_small_sphere_in_water_um2_per_um3": {"400 to 700 nm": 19, "700 to 1350 nm": 4.7}, "mean_interband_ε2_from_800_to_2500_nm": 39}, "ground_state": {"method": "r²SCAN", "program": "dft", "energy_above_hull_meV_per_atom": 43, "magnetic_order": "none"}, "notes_on_the_results": {"notes": ["The free electrons' plasma energy is 4.06 eV (2.9 along a, 4.1 along b and 4.9 along c). The plasmon is given for light polarised along c, where the crystal conducts best. That polarisation's ε₁ first rises through zero at 4.74 eV, but with an ε₂ of 6.6 that is too damped to count as a plasmon. The lowest zero that is sharp, or has little loss, is the plasmon at 14.16 eV.", "For light polarised along c, the ε₂ of the transitions between bands is already over 1 at 0.3 eV, the lowest energy that is looked at, so no onset is given. A clear window, in which it stays under 1 just above the plasmon, is looked for only where the plasmon lies under 5 eV.", "At 633 nm, depending on the polarisation, it reflects 56% along a, 61% along b and 59% along c, a contrast of 5 points.", "The absorption of a small sphere of it in water has no strong, clear peak between 0.5 and 5 eV, but rises to 58 μm² per μm³ by 5 eV. The sphere's plasmon needs ε₁ near −3.5 and a small ε₂.", "From 3.28 eV to 6.71 eV, ε₁ is negative for one polarisation and positive for another, and that is the widest of several such stretches. But to count as hyperbolic it has to be larger in size than ε₂ in both, and no such range is 0.05 eV wide. Within that stretch it comes nearest at 4.64 eV, where ε is 1.2 + 6.2i along a, −1.3 + 7.0i along b and −0.47 + 6.7i along c."]}, "run_times": {"this_property": ["r²SCAN single point with independent-particle optics (12 atoms, 360 k-points, 90-point k-mesh for the optics, 190 bands, k·p interpolation between the k-points): 2.5 min on 4 vCPUs (AMD EPYC)."]}}